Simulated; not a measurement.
{"formula": "Nb3SeI3Br4", "space_group": "P3m1", "property": "phonon spectrum", "method": {"name": "harmonic phonons by finite displacements in r²SCAN+rVV10", "program": "The DFT code for the forces and phonopy 4.13 for the dynamical matrices, with our own scripts for the force constants, their interpolation and the sums", "known_error": "In our tests of r²SCAN on insulators without moments, the highest optical frequency at Γ, without any longitudinal shift, was typically 1.3% from the measured one (91 crystals) and the entropy at 298 K 1.2% (62), with nine in ten within about 6 and 4%, but one soft polar mode was 30% too low. Those tests had phonopy's usual interpolation, and not this one, which hasn't been tested against measurement. It's least sure for the softest sound waves, which it can make too stiff or too soft, and so for the displacements, above all in layers, chains or molecules."}, "notes": ["The force constants are from frozen waves at 4 distinct wavevectors, on a superlattice that is at least 13 Å across.", "The LO–TO splitting is from Born charges and ε∞ found by perturbation theory with r²SCAN.", "The optical frequencies at Γ are without the shift of the longitudinal modes.", "The sums over the modes are given whether or not the crystal survives to each temperature, and leave out anharmonicity and thermal expansion.", "An instability between the calculated wavevectors could be missed, as could a weak one to a uniform strain.", "The Debye temperature is that of a Debye spectrum with the same mean frequency, and can lie far from the usual one, which rests on the sound waves.", "The values leave out spin–orbit coupling."], "caution": "The crystal's structure or ground state is in some doubt; see the notes after the results.", "structure": {"cell": {"a": 7.386, "c": 6.589}, "sites": [["Nb", "3d", 0.1319, 0.8681, 0], ["Se", "1a", 0, 0, 0.2837], ["I", "3d", 0.5023, 0.4977, 0.2424], ["Br", "1b", "1/3", "2/3", 0.7967], ["Br", "3d", 0.8334, 0.1666, 0.746]], "relaxed_in": "r²SCAN+rVV10", "starting_structure": "a calculated one, made by putting other elements into a structure from the Materials Project or the Crystallography Open Database and relaxing it with the learned potential PET-OMat"}, "values": {"has_imaginary_modes": false, "highest_frequency_cm-1": 325, "optical_frequencies_at_gamma_cm-1": [59, 59, 82, 85, 85, 104, 104, 106, 109, 114, 114, 117, 126, 126, 126, 141, 141, 150, 162, 162, 201, 201, 204, 213, 245, 245, 264, 272, 272, 323], "highest_longitudinal_frequency_at_gamma_cm-1": 324, "frequencies_at_zone_boundary_cm-1": {"A": [20, 20, 41, 60, 60, 78, 78, 79, 102, 102, 106, 109, 114, 114, 116, 127, 128, 128, 139, 139, 149, 166, 166, 201, 201, 202, 213, 245, 245, 265, 272, 272, 325], "M": [42, 48, 50, 60, 66, 83, 86, 90, 98, 99, 104, 107, 110, 117, 120, 126, 130, 131, 131, 134, 144, 158, 165, 200, 202, 216, 223, 239, 253, 255, 265, 277, 314], "L": [46, 50, 54, 61, 67, 84, 85, 87, 96, 100, 102, 105, 108, 115, 119, 127, 129, 131, 132, 136, 146, 158, 164, 198, 202, 214, 223, 239, 247, 252, 266, 279, 316]}, "dispersion_cm-1": {"(ζ, 0, 0)": {"ζ = 0": [0, 0, 0, 59, 60, 82, 85, 85, 104, 104, 106, 109, 114, 115, 117, 126, 126, 126, 141, 143, 150, 162, 166, 201, 204, 212, 213, 245, 246, 264, 272, 272, 323], "ζ = 1/4*": [20, 31, 50, 59, 65, 77, 86, 87, 98, 99, 106, 110, 114, 117, 118, 123, 127, 132, 137, 139, 147, 160, 165, 201, 202, 214, 217, 243, 249, 259, 268, 275, 319], "ζ = 1/2": [42, 48, 50, 60, 66, 83, 86, 90, 98, 99, 104, 107, 110, 117, 120, 126, 130, 131, 131, 134, 144, 158, 165, 200, 202, 216, 223, 239, 253, 255, 265, 277, 314]}, "(ζ, ζ, 0)": {"ζ = 0": [0, 0, 0, 59, 60, 82, 85, 85, 104, 104, 106, 109, 114, 115, 117, 126, 126, 126, 141, 143, 150, 162, 166, 201, 204, 212, 213, 245, 246, 264, 272, 272, 323], "ζ = 1/3*": [48, 51, 54, 64, 69, 78, 87, 90, 97, 98, 104, 106, 106, 119, 121, 121, 129, 131, 133, 140, 140, 159, 162, 199, 206, 214, 223, 241, 250, 253, 268, 276, 313], "ζ = 1/2": [42, 48, 50, 60, 66, 83, 86, 90, 98, 99, 104, 107, 110, 117, 120, 126, 130, 131, 131, 134, 144, 158, 165, 200, 202, 216, 223, 239, 253, 255, 265, 277, 314]}, "(0, 0, ζ)": {"ζ = 0": [0, 0, 0, 59, 59, 82, 85, 85, 104, 104, 106, 109, 114, 114, 117, 126, 126, 126, 141, 141, 150, 162, 162, 201, 201, 204, 213, 245, 245, 268, 272, 272, 324], "ζ = 1/4*": [14, 14, 28, 59, 59, 80, 82, 82, 103, 103, 107, 107, 114, 114, 117, 127, 127, 127, 140, 140, 149, 164, 164, 201, 201, 203, 213, 245, 245, 266, 272, 272, 325], "ζ = 1/2": [20, 20, 41, 60, 60, 78, 78, 79, 102, 102, 106, 109, 114, 114, 116, 127, 128, 128, 139, 139, 149, 166, 166, 201, 201, 202, 213, 245, 245, 265, 272, 272, 325]}}, "density_of_states": {"bin_width_cm-1": 20, "percent_of_modes": [0, 3, 7, 8, 11, 15, 16, 5, 4, 2, 8, 2, 8, 7, 0, 2, 1]}, "mean_frequency_cm-1": 146, "mean_frequency_by_element_cm-1": {"Nb": 196, "Se": 188, "I": 103, "Br": 131}, "debye_temperature_of_the_mean_frequency_K": 281, "widest_gap_cm-1": 34, "branch_groups": [{"branches": 21, "range_cm-1": [0, 150], "kinetic_energy_percent": {"Br": 42, "I": 40, "Nb": 12}}, {"branches": 2, "range_cm-1": [158, 166], "kinetic_energy_percent": {"Br": 40, "Nb": 28, "I": 18, "Se": 14}}, {"branches": 4, "range_cm-1": [197, 223], "kinetic_energy_percent": {"Nb": 55, "Br": 28, "Se": 14}}, {"branches": 5, "range_cm-1": [239, 279], "kinetic_energy_percent": {"Nb": 65, "Br": 23, "Se": 12}}, {"branches": 1, "range_cm-1": [313, 325], "kinetic_energy_percent": {"Nb": 51, "Se": 44}}], "zero_point_energy_meV_per_atom": 27.2, "vibrational_free_energy_meV_per_atom": {"50 K": 26, "100 K": 21, "200 K": -2, "298 K": -36, "600 K": -183, "1000 K": -439}, "vibrational_entropy_J_per_K_mol_atoms": {"50 K": 5.3, "100 K": 14.5, "200 K": 28.5, "298 K": 37.8, "600 K": 54.7, "1000 K": 67.4}, "isochoric_heat_capacity_J_per_K_mol_atoms": {"50 K": 9.3, "100 K": 17.3, "200 K": 22.4, "298 K": 23.7, "600 K": 24.6, "1000 K": 24.8}, "isochoric_specific_heat_at_298_K_J_per_g_K": 0.247, "mean_on_site_force_constant_N_per_m": {"Nb": 244, "Se": 197, "I": 90, "Br": 97}, "rms_displacement_along_one_axis_at_298_K_Å": {"Nb": 0.089, "Se": 0.095, "I": 0.106, "Br": 0.111}, "rms_displacement_along_one_axis_at_0_K_Å": {"Nb": 0.036, "Se": 0.04, "I": 0.04, "Br": 0.045}, "rms_displacement_by_axis_at_298_K_Å": {"Nb": {"c": 0.101, "perpendicular to c": 0.083}, "Se": {"c": 0.097, "perpendicular to c": 0.093}, "I": {"c": 0.122, "perpendicular to c": 0.096}, "Br": {"c": 0.116, "perpendicular to c": 0.108}}}, "ground_state": {"method": "r²SCAN+rVV10", "program": "dft", "energy_above_hull_meV_per_atom": null, "magnetic_order": "none"}, "notes_on_the_results": {"notes": ["For the interpolation, each force constant, apart from the dipoles' part, which is summed by Ewald's method, is shared among its pair's periodic images, with weights that fall as the seventh power of their distance, and the shares are then adjusted to meet Born and Huang's conditions of rotational invariance and zero stress. That leaves the modes at the superlattice's own wavevectors as they were calculated.", "The zone's boundary is listed only where a wave doubles the cell. The softest mode there has 39% of its kinetic energy on I, 28% on Br and 26% on Nb, and moves the atoms mostly perpendicular to c.", "The dispersion's lines are in the reciprocal axes of the conventional cell, and run from Γ up to the wave that doubles the primitive cell. A point with * is interpolated, which is least sure for the lowest branches, and can make a real mode imaginary, or an imaginary one real. At ζ = 0 the longitudinal modes have their shift for that direction.", "The remaining notes are on the crystal's structure and ground state.", "At its size, the gap in r²SCAN+rVV10 is typically 20 to 40% too narrow, by our tests, and can be under half the real one."]}, "run_times": {"this_property": ["r²SCAN+rVV10 single point, 65 runs: from 21 s (11 atoms, 216 k-points) to 1.9 min (22 atoms, 108 k-points) on 16 vCPUs, summing to 65 min.", "r²SCAN DFPT permittivity and Born charges with their ground state (11 atoms, 5×5×5 k-mesh, further k-points of its own for the field's response): 66 s on 16 vCPUs (Intel Xeon).", "phonopy, phonon spectrum and thermal properties from given force constants (11 atoms): 3 s on 4 vCPUs (AMD EPYC).", "phonopy, phonon spectrum and thermal properties from given force constants (11 atoms): 18 s on 1 vCPU (Intel Xeon).", "phonopy, phonon density of states from given force constants (11 atoms): 7 s on 1 vCPU (Intel Xeon).", "phonopy, phonon dispersion from given force constants (11 atoms): 1 s on 1 vCPU (Intel Xeon).", "Together these used 18 vCPU-hours."]}}